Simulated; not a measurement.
{"formula": "Li2NH", "space_group": "Pnma", "property": "band gap", "method": {"name": "HSE06, without phonons or spin–orbit coupling, but for the values that name the coupling", "program": "dft", "known_error": "In our tests on 150 semiconductors to which it gave 1 to 4 eV, HSE06 missed the measured gap by 0.3 eV on average, and was up to about 1 eV too narrow in ionic ones."}, "caution": "The crystal's structure or ground state is in some doubt; see the notes after the results.", "values": {"band_gap_eV": 3.75, "gap_type": "direct", "valence_top_at": "Γ", "conduction_bottom_at": "Γ", "least_direct_gap_eV": 3.75, "band_gap_with_spin_orbit_eV": 3.75}, "structure": {"cell": {"a": 5.914, "b": 3.477, "c": 6.209}, "sites": [["Li", "4c", 0.12, 0.25, 0.0752], ["Li", "4c", 0.1599, 0.25, 0.7134], ["N", "4c", 0.2899, 0.25, 0.3967], ["H", "4c", 0.1158, 0.25, 0.396]], "relaxed_in": "r²SCAN", "starting_structure": "a calculated one from the Alexandria database"}, "ground_state": {"method": "r²SCAN", "program": "dft", "energy_above_hull_meV_per_atom": 26, "band_gap_eV": 3.0, "magnetic_order": "none"}, "notes_on_the_results": {"notes": ["Spin–orbit coupling doesn't change the gap in r²SCAN on this structure, and so is taken not to change HSE06's.", "The remaining notes are on the crystal's structure and ground state.", "The crystal lies 26 meV per atom above another structure of this formula, one from the Materials Project in space group Pnma too but with its atoms arranged differently."]}, "run_times": {"this_property": ["HSE06 single point with band energies (16 atoms, 72 k-points, bands at 2 k-points): 11 s on 16 vCPUs (Intel Xeon).", "r²SCAN+SOC single point with band energies (16 atoms, 72 k-points, with a search for the band edges over many further k-points): 8 s on 16 vCPUs (Intel Xeon).", "Together these used 5.1 vCPU-minutes.", "Of these, the runs added for a study of the band edges with spin–orbit coupling (methods run: r²SCAN+SOC) used 2.1 vCPU-minutes.", "A calculation may also rest on runs that weren't added for it."]}}